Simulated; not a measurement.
{"formula": "HgIn2Te2Se2", "space_group": "P1", "property": "Bader charges", "method": {"name": "r²SCAN+rVV10, with Bader's analysis of the density", "program": "our DFT code", "known_error": "In our tests on over 100 crystals, our DFT code's and VASP's mean charges of an element differed by 0.01 e in the median, and by about 0.3 e at most, in perchlorates, where our DFT code's match a calculation with all the electrons."}, "notes": ["A Bader charge is not an oxidation state: in a salt it's usually smaller, and in an alloy it also counts how the atoms share the space.", "Our own script averages the atoms' charges, and gives any maximum of the density on a bond between two like atoms of a non-metal or metalloid to those atoms.", "The values leave out spin–orbit coupling.", "The remaining notes are on the crystal's structure and ground state.", "Without spin–orbit coupling, a narrow gap in r²SCAN+rVV10 of a compound of Sb, Te, Hg or Tl can be too wide as well as too narrow.", "With spin–orbit coupling a gap in r²SCAN+rVV10 is usually too narrow, so it needn't be nearer the real one than the gap without."], "values": {"mean_charges_e": {"Hg": 0.26, "In": 0.96, "Te": -0.41, "Se": -0.69}, "mean_basin_volumes_Å3": {"Hg": 28.0, "In": 22.8, "Te": 40.4, "Se": 34.3}}, "structure": {"cell": {"a": 6.029, "b": 6.127, "c": 7.359, "alpha": 113.71, "beta": 113.88, "gamma": 90.1}, "sites": [["Hg", "1a", 0, 0, 0], ["In", "1a", 0.2661, 0.7509, 0.4947], ["In", "1a", 0.4951, 0.5172, 0.9909], ["Te", "1a", 0.0793, 0.141, 0.7091], ["Te", "1a", 0.8546, 0.3718, 0.2795], ["Se", "1a", 0.4054, 0.8975, 0.2616], ["Se", "1a", 0.6314, 0.6006, 0.7274]], "relaxed_in": "r²SCAN+rVV10", "starting_structure": "a calculated one from the Open Quantum Materials Database"}, "ground_state": {"method": "r²SCAN+rVV10", "program": "our DFT code", "energy_above_hull_meV_per_atom": 10, "magnetic_order": "none"}, "run_times": {"this_property": ["Our DFT code, r²SCAN+rVV10 single point with Bader charges (7 atoms, 180 k-points): 33 s on 16 vCPUs (Intel Xeon)."]}}